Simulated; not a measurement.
{"title": "Infrared bands before and after a step. GeH₄(g) → GeH₃* + H*, at the two atoms of one dimer (bare Si and bare Si) on Si(001)-2×1", "sort": "dissociative adsorption", "process": "epitaxy on Si from the vapour, or its doping, pretreatment or contamination", "equation": "GeH₄(g) → GeH₃* + H*", "surface": "Si(001)-2×1: rows of dimers, eight to a cell. It is clean. The site is the two atoms of one dimer (Si and Si), which are bare. In the equation, * marks a group on the surface.", "molecules": ["germane"], "series": [{"series": "dissociative adsorption, as the reaction changes (crystal: Si; face: (001)-2×1; cover of the other sites: none; at the two atoms of one dimer (bare Si and bare Si))", "what_changes": "the reaction", "here": "GeH₄(g) → GeH₃* + H*"}, {"series": "dissociative adsorption, as the crystal changes (reaction: GeH₄(g) → GeH₃* + H*; face: (001)-2×1; cover of the other sites: none; site: the two atoms of one dimer)", "what_changes": "the crystal", "here": "Si, at the two atoms of one dimer (bare Si and bare Si)"}, {"series": "dissociative adsorption, as the crystal changes (reaction: GeH₄(g) → GeH₃* + H*; face: (001)-2×1; cover of the other sites: none; strain: that of growth on Si; at the two atoms of one dimer (bare Si and bare Si))", "what_changes": "the crystal", "here": "Si"}, {"series": "dissociative adsorption, as the face changes (reaction: GeH₄(g) → GeH₃* + H*; crystal: Si; cover of the other sites: none)", "what_changes": "the face", "here": "(001)-2×1, at the two atoms of one dimer (bare Si and bare Si)"}, {"series": "dissociative adsorption, as the cover of the other sites changes (reaction: GeH₄(g) → GeH₃* + H*; crystal: Si; face: (001)-2×1; at the two atoms of one dimer (bare Si and bare Si))", "what_changes": "the cover of the other sites", "here": "none"}, {"series": "dissociative adsorption, as the site changes (reaction: GeH₄(g) → GeH₃* + H*; crystal: Si; face: (001)-2×1; cover of the other sites: none)", "what_changes": "the site", "here": "at the two atoms of one dimer (bare Si and bare Si)"}, {"series": "dissociative adsorption, as the site's atoms change (reaction: GeH₄(g) → GeH₃* + H*; crystal: Si; face: (001)-2×1; cover of the other sites: none; site: the two atoms of one dimer)", "what_changes": "the site's atoms", "here": "at the two atoms of one dimer (bare Si and bare Si)"}, {"series": "dissociative adsorption, as the strain changes (reaction: GeH₄(g) → GeH₃* + H*; crystal: Si; face: (001)-2×1; cover of the other sites: none; at the two atoms of one dimer (bare Si and bare Si))", "what_changes": "the strain", "here": "none"}, {"series": "dissociative adsorption, as the top layers change (reaction: GeH₄(g) → GeH₃* + H*; crystal: Si; face: (001)-2×1; cover of the other sites: none; site: the two atoms of one dimer)", "what_changes": "the top layers", "here": "the crystal's own, at the two atoms of one dimer (bare Si and bare Si)"}, {"series": "dissociative adsorption, as a guest atom changes (reaction: GeH₄(g) → GeH₃* + H*; crystal: Si; face: (001)-2×1; cover of the other sites: none; at the two atoms of one dimer (bare Si and bare Si))", "what_changes": "a guest atom", "here": "none"}], "method": {"structures": "The slab has 7 atomic layers, and was built at the bulk's r²SCAN+rVV10 lattice constants. Its lowest two layers are held, as is the underside's ending of H. The top's reconstruction and cover were chosen, and weren't tested against others. A learned potential (or in a few steps a rule) proposed the step's product, and r²SCAN+rVV10 in our DFT code relaxed it and the surface before the step. Lower forms may exist. The group at Ge145 after the step was first turned by half a turn about its bond to Si11, from the top of its torsion. The periodic cell is 15.37 by 15.37 Å at 90°, with about 10 Å of vacuum along z. For this record each method relaxed all but the 64 held atoms again, in that same cell, by our quasi-Newton optimiser on VASP's forces, to 0.015 eV/Å unless a doubt says otherwise.", "dft": "Plane-wave PAW DFT in VASP 6.6.1, with a cutoff of 520 eV, the single k-point (0.25, 0.25), Gaussian smearing of 0.02 eV, a dipole correction, and no spin unless a note says so. A value is r²SCAN+rVV10's unless it names another method.", "vibrations": "Each method's force constants are from central differences of its forces, at ±0.03 Å, or ±0.015 Å for an H on C, N, O, F or another H. Only the atoms whose positions are listed move: the added and the reacting groups, some other groups whose bond to H the step stretches, shortens or turns, and some of the atoms that hold them. The others are held in place, and atoms that a translation of the slab relates share their constants.", "bands": "A band gathers nearby modes with one assignment, and gives their summed intensity and their mean wavenumber, weighted by the intensities of r²SCAN+rVV10's modes. Another method's modes, and those with every moving H replaced by D, are matched by overlap, and left out where that is poor. Modes under 300 cm⁻¹ aren't given, nor the slab's own, nor most that are dark because like groups move out of phase. A band's coupling is the kinetic energy that the held neighbours would have as free masses, as a share of its own. It's stated from 4%, where the band is less sure, and the band is left out from 8%, or from 30% for a ligand's own motion. Some that are given still lie among the slab's own phonons, and would mix with them.", "assignments": "Our code makes the assignments, by each bond's share of the potential energy and the bends' kinetic energies. Shares are rough for bends, and for bonds in a ring or a bridge, so a name with a share under half is unsure too. “On” lists a group's bonded neighbours, and a dash says nothing of a bond's order. Symmetric and antisymmetric compare a bridge's bonds to like atoms, and otherwise the like bonds of the atom that is named first. A force constant is the Cartesian one between the bond's two atoms, along the bond, and not a valence one.", "intensities": "An intensity is the usual double-harmonic one, per mole of cells, for only the named directions of the field. The normal one is from the slope of the whole cell's dipole, so it includes the slab's screening, and is that for a field in the vacuum. That slope is found from the forces in fields of ±0.1 V/Å. The in-plane one sums both directions, from PBEsol's Born charges by perturbation theory, with no dipole correction. These are rough on so few k-points, and what their sum misses zero by is taken off the slab's own heavy atoms.", "anharmonicity": "“With anharmonicity” is an estimate for stretches of H, which takes each bond as a Morse oscillator whose exponent is from DFT's forces at ±0.06 Å, with one exponent for all of a carbon's H. It's rough for hydrogen-bonded groups."}, "known_errors": ["Against 31 measured bands of groups on semiconductors, r²SCAN+rVV10's wavenumbers (with anharmonicity for stretches of H, and otherwise harmonic) are a median 0.6% off, or 12 cm⁻¹, with 12 too high. 30 are within 6%, and the worst is 7% off. Of 23 differences of 20 cm⁻¹ or more between like bands, 23 have the right sign, and their median error is 30%. That passed our marks, which were a median of 2.5%, nine in ten within 6%, four signs in five, and differences to 50%.", "Intensities weren't checked on surfaces. In 21 measured bands of 8 small gases, r²SCAN+rVV10's are a median 18% off, and lie between 0.7 and 1.6 times the measured ones, which are themselves unsure by 10 to 20%.", "On 10 structures, letting one more shell of atoms move moved the bands above 1200 cm⁻¹ by a median of under 0.1% (at most 0.9%), and moved or split the lower ones by a median 0.7% (at most 7.4%). The former's intensities of over 10 km/mol changed by a median of under 1% (at most 87%).", "On 10 structures, a cutoff of 800 eV with finer grids (or on a metal a finer k-mesh and semicore shells) moved the bands above 1200 cm⁻¹ by a median 0.4% (at most 0.9%), and moved or split the lower ones by a median 0.2% (at most 2.1%). The former's intensities of over 10 km/mol changed by a median 3% (at most 25%).", "Wavenumbers are unscaled, and are for this one structure at rest, with its periodic images moving in phase. Overtones, Fermi resonances, line widths, temperature, other conformers and sites, and coupling to groups that are held are all left out."], "after_the_step": {"moving_atoms": "GeSi₂H₄", "modes_given": "12 of 21", "bands": [{"assignment": "Si–H stretch of SiH on three Si", "at": "Si12", "modes": 1, "harmonic_per_cm": {"r²SCAN+rVV10": 2158, "rev-vdW-DF2": 2076, "PBEsol": 2088}, "with_anharmonicity_per_cm": 2078, "harmonic_with_D_per_cm": 1553, "normal_intensity_km_per_mol": {"r²SCAN+rVV10": 13, "rev-vdW-DF2": 13, "PBEsol": 17}, "in_plane_intensity_km_per_mol": {"PBEsol": 34}, "bond_Å": {"r²SCAN+rVV10": 1.492, "rev-vdW-DF2": 1.507, "PBEsol": 1.508}, "force_constant_eV_per_Å2": 16.1}, {"assignment": "antisymmetric Ge–H stretch of GeH₃ on Si", "at": "Ge145", "modes": 1, "harmonic_per_cm": {"r²SCAN+rVV10": 2148, "rev-vdW-DF2": 2068, "PBEsol": 2093}, "with_anharmonicity_per_cm": 2071, "harmonic_with_D_per_cm": 1532, "normal_intensity_km_per_mol": {"r²SCAN+rVV10": 0.2, "rev-vdW-DF2": 0.0, "PBEsol": 0.0}, "in_plane_intensity_km_per_mol": {"PBEsol": 160}, "bond_Å": {"r²SCAN+rVV10": 1.528, "rev-vdW-DF2": 1.541, "PBEsol": 1.535}, "force_constant_eV_per_Å2": 15.8}, {"assignment": "Ge–H stretch of GeH₃ on Si", "at": "Ge145", "modes": 1, "harmonic_per_cm": {"r²SCAN+rVV10": 2137, "rev-vdW-DF2": 2055, "PBEsol": 2084}, "with_anharmonicity_per_cm": 2060, "harmonic_with_D_per_cm": 1522, "normal_intensity_km_per_mol": {"r²SCAN+rVV10": 31, "rev-vdW-DF2": 28, "PBEsol": 9.7}, "in_plane_intensity_km_per_mol": {"PBEsol": 52}, "bond_Å": {"r²SCAN+rVV10": 1.529, "rev-vdW-DF2": 1.542, "PBEsol": 1.536}, "force_constant_eV_per_Å2": 15.7}, {"assignment": "symmetric Ge–H stretch of GeH₃ on Si", "at": "Ge145", "modes": 1, "harmonic_per_cm": {"r²SCAN+rVV10": 2112, "rev-vdW-DF2": 2026, "PBEsol": 2060}, "with_anharmonicity_per_cm": 2033, "harmonic_with_D_per_cm": 1498, "normal_intensity_km_per_mol": {"r²SCAN+rVV10": 8.2, "rev-vdW-DF2": 11, "PBEsol": 16}, "in_plane_intensity_km_per_mol": {"PBEsol": 120}, "bond_Å": {"r²SCAN+rVV10": 1.532, "rev-vdW-DF2": 1.545, "PBEsol": 1.538}, "force_constant_eV_per_Å2": 15.5}, {"assignment": "antisymmetric deformation of GeH₃ on Si", "at": "Ge145", "modes": 2, "harmonic_per_cm": {"r²SCAN+rVV10": 874, "rev-vdW-DF2": 845, "PBEsol": 841}, "harmonic_with_D_per_cm": 622, "normal_intensity_km_per_mol": {"r²SCAN+rVV10": 2.8, "rev-vdW-DF2": 2.0, "PBEsol": 1.4}, "in_plane_intensity_km_per_mol": {"PBEsol": 97}}, {"assignment": "umbrella of GeH₃ on Si", "at": "Ge145", "modes": 1, "harmonic_per_cm": {"r²SCAN+rVV10": 770, "rev-vdW-DF2": 746, "PBEsol": 735}, "harmonic_with_D_per_cm": 552, "normal_intensity_km_per_mol": {"r²SCAN+rVV10": 87, "rev-vdW-DF2": 87, "PBEsol": 83}, "in_plane_intensity_km_per_mol": {"PBEsol": 150}}, {"assignment": "bend of SiH on three Si", "at": "Si12", "modes": 2, "harmonic_per_cm": {"r²SCAN+rVV10": 618, "rev-vdW-DF2": 592, "PBEsol": 580}, "harmonic_with_D_per_cm": 464, "normal_intensity_km_per_mol": {"r²SCAN+rVV10": 0.4, "rev-vdW-DF2": 0.3, "PBEsol": 0.2}, "in_plane_intensity_km_per_mol": {"PBEsol": 500}}, {"assignment": "rock of GeH₃ on Si", "at": "Ge145", "share_percent": 71, "mixed_with": "motion of the slab's own bonds (27%)", "modes": 2, "harmonic_per_cm": {"r²SCAN+rVV10": 468, "rev-vdW-DF2": 452, "PBEsol": 451}, "range_per_cm": [467, 475], "harmonic_with_D_per_cm": 387, "normal_intensity_km_per_mol": {"r²SCAN+rVV10": 1.2, "rev-vdW-DF2": 1.1, "PBEsol": 0.8}, "in_plane_intensity_km_per_mol": {"PBEsol": 38}}, {"assignment": "Si–Ge stretch of GeH₃ on Si", "at": "Ge145", "share_percent": 52, "mixed_with": "motion of the slab's own bonds (44%)", "modes": 1, "harmonic_per_cm": {"r²SCAN+rVV10": 418, "rev-vdW-DF2": 404, "PBEsol": 408}, "harmonic_with_D_per_cm": 395, "normal_intensity_km_per_mol": {"r²SCAN+rVV10": 0.0, "rev-vdW-DF2": 0.1, "PBEsol": 0.1}, "in_plane_intensity_km_per_mol": {"PBEsol": 0.3}, "bond_Å": {"r²SCAN+rVV10": 2.374, "rev-vdW-DF2": 2.388, "PBEsol": 2.375}, "force_constant_eV_per_Å2": 8.6}], "agreement": "rev-vdW-DF2's wavenumbers lie a mean 3.6% below r²SCAN+rVV10's, and it agrees on the order of 9 of 9 pairs of bands 20 to 200 cm⁻¹ apart. PBEsol's wavenumbers lie a mean 3.5% below r²SCAN+rVV10's, and it agrees on the order of 9 of 9 pairs of bands 20 to 200 cm⁻¹ apart.", "positions_Å": "Si11 8.46 7.69 13.75; Si12 10.87 7.69 13.72; Ge145 7.41 7.69 15.88; H146 11.37 7.69 15.13; H147 7.80 6.44 16.67; H148 7.79 8.93 16.67; H149 5.89 7.68 15.67"}, "difference_spectrum": {"about": "r²SCAN+rVV10's harmonic spectrum of the moving groups alone, after the step less before, for a field along the normal, with Gaussian lines 20 cm⁻¹ wide at half height. These are its largest peaks above 950 cm⁻¹ that come from the bands given, each as the km/mol of one line of the same height. A band that only shifts makes a loss beside a gain, though one of the two can be too low or too weak to be listed. Gases aren't included. Nor are any groups that were held, whose intensities can change by as much or more, as an adsorbate screens or turns them.", "peaks": [{"per_cm": 2138, "gain": 32, "mostly": "Ge–H stretch of GeH₃ on Si"}, {"per_cm": 2113, "gain": 8.6, "mostly": "symmetric Ge–H stretch of GeH₃ on Si"}]}, "notes": ["No bands were calculated before the step, where the reacting site has only bare atoms."], "run_times": ["r²SCAN+rVV10 relaxation in VASP, after a rough warm-up in PBEsol (149 atoms): 2,100 s on 32 vCPUs (AMD EPYC).", "r²SCAN+rVV10 force constants and dipole derivatives by finite differences in VASP, after a rough warm-up in PBEsol, 2 runs (149 atoms): 7,168 to 8,996 s each on 32 vCPUs (AMD EPYC, Intel Xeon).", "r²SCAN+rVV10 forces in two fields along the normal in VASP, after a rough warm-up in PBEsol (149 atoms): 1,015 s on 32 vCPUs (Intel Xeon).", "rev-vdW-DF2 relaxation in VASP, after a rough warm-up in PBEsol (149 atoms): 1,530 s on 16 vCPUs (Intel Xeon).", "rev-vdW-DF2 force constants and dipole derivatives by finite differences in VASP, after a rough warm-up in PBEsol (149 atoms): 13,713 s on 16 vCPUs (Intel Xeon).", "rev-vdW-DF2 forces in two fields along the normal in VASP, after a rough warm-up in PBEsol (149 atoms): 1,345 s on 16 vCPUs (Intel Xeon).", "PBEsol relaxation in VASP, after a rough warm-up in PBEsol (149 atoms): 755 s on 16 vCPUs (Intel Xeon).", "PBEsol force constants and dipole derivatives by finite differences in VASP, after a rough warm-up in PBEsol (149 atoms): 5,225 s on 16 vCPUs (Intel Xeon).", "PBEsol Born charges by perturbation theory in VASP, after a rough warm-up in PBEsol (149 atoms): 2,120 s on 16 vCPUs (Intel Xeon).", "PBEsol forces in two fields along the normal in VASP, after a rough warm-up in PBEsol (149 atoms): 641 s on 16 vCPUs (Intel Xeon)."]}